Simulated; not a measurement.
{"formula": "CaRh2IrC", "space_group": "P4/mmm", "property": "magnetic ground state among collinear orders", "method": {"name": "r²SCAN", "program": "dft", "known_error": "On metals with no moment on V to Ni or in an f shell in our tests, it told rightly whether a magnet has a net moment or is an antiferromagnet in 4 of 7, gave moments to 7 of 18 that have no magnetic order, and made weak magnets' moments several times too large. Its competing phases and elements may have used any of our builds. Put on one zero, their energies agreed within 0.13 meV per atom in nine of ten, but about one magnetic run in fifty ended in another state."}, "notes": ["The moments are spins alone, and a site's is that within a sphere whose radius is about 0.4 of its atom's shortest bond.", "The polarisation is averaged over about 0.1 eV.", "The values leave out spin–orbit coupling."], "caution": "Some of these results are doubtful; see the notes after them.", "values": {"magnetic_order": "ferromagnetic", "kind_of_order_is_decided_in_this_method": false, "net_moment_μB_per_formula_unit": 0.2, "magnetisation_T": 0.033, "site_moments_μB": {"Rh": 0.08}, "spin_polarisation_at_fermi_level_percent": 0, "list_of_orders": [{"order": "parallel spins", "energy_meV_per_magnetic_atom": -0.8}, {"order": "no moments", "energy_meV_per_magnetic_atom": 0}]}, "structure": {"cell": {"a": 4.185, "c": 4.061}, "sites": [["Ca", "1a", 0, 0, 0], ["Rh", "2e", 0, 0.5, 0.5], ["Ir", "1c", 0.5, 0.5, 0], ["C", "1d", 0.5, 0.5, 0.5]], "relaxed_in": "r²SCAN", "starting_structure": "a calculated one from the Alexandria database"}, "ground_state": {"method": "r²SCAN", "program": "dft", "energy_above_hull_meV_per_atom": 84}, "notes_on_the_results": {"notes": ["By their coarse meshes of k-points, the list's energies can be several meV off.", "The magnetic order is undecided, since the lowest states are too close to rank with confidence. The values are for one of them. DFT often gives a metal weak moments that the real one lacks, so this one's may not be real.", "No state is clearly lower than this one, of those found from eight collinear starts. The list's distances and energies, per Rh, are from rougher runs with fewer k-points, on the structure relaxed from parallel spins. With the full k-points, and relaxed only where that promised a gain, the best other state lies 0.2 meV per Rh higher. One rougher run, whose opposed spins are slight within the atomic spheres, ended 0.6 meV per Rh above parallel spins, and isn't counted among the other states.", "Its states at the Fermi level have no value with spin–orbit coupling, since the ground state and the further runs with it and without it don't all have the same net moment, which may or may not be the coupling's doing."]}}